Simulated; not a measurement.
{"formula": "La5Co2Sn", "space_group": "I4/mcm", "property": "Bader charges", "method": {"name": "r²SCAN, with Bader's analysis of the density", "program": "our DFT code", "known_error": "In our tests on over 100 crystals, our DFT code's and VASP's mean charges of an element differed by 0.01 e in the median, and by about 0.3 e at most, in perchlorates, where our DFT code's match a calculation with all the electrons."}, "notes": ["A Bader charge is not an oxidation state: in a salt it's usually smaller, and in an alloy it also counts how the atoms share the space.", "Our own script averages the atoms' charges, and gives any maximum of the density on a bond between two like atoms of a non-metal or metalloid to those atoms.", "Electrons between the atoms, as in an electride, count as an atom's unless the density has a maximum there.", "The values leave out spin–orbit coupling.", "The remaining notes are on the crystal's structure and ground state.", "r²SCAN puts the magnetic metals Cr, Fe and Co too low in energy beside many of their compounds, so one that has been made can seem unstable, most of all where that element is among its competing phases.", "r²SCAN can give a metal moments that are too large, or that the real one lacks, and can choose the wrong order."], "structure": {"cell": {"a": 8.064, "c": 13.96}, "sites": [["La", "4c", 0, 0, 0], ["La", "16l", 0.1584, 0.6584, 0.1332], ["Co", "8h", 0.3584, 0.8584, 0], ["Sn", "4a", 0, 0, 0.25]], "relaxed_in": "r²SCAN", "starting_structure": "a calculated one from the Alexandria database"}, "values": {"mean_charges_e": {"La": 0.98, "Co": -1.5, "Sn": -1.89}, "mean_basin_volumes_Å3": {"La": 26.9, "Co": 25.3, "Sn": 41.7}}, "ground_state": {"method": "r²SCAN", "program": "our DFT code", "energy_above_hull_meV_per_atom": 73, "magnetic_order": "antiferromagnetic"}, "run_times": {"this_property": ["Our DFT code, r²SCAN single point with Bader charges (32 atoms, 128 k-points, spin-polarised): 1.8 min on 16 vCPUs (AMD EPYC)."]}}